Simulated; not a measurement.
{"formula": "Sr2Pd6Sn", "space_group": "C2/m", "property": "band gap", "method": {"name": "HSE06, without phonons or spin–orbit coupling", "program": "dft", "known_error": "In our tests HSE06 closed several narrow gaps, of up to 0.3 eV, and an optical one of 0.75 eV. A zero can also be false where the real crystal has a lower symmetry."}, "values": {"band_gap_eV": 0.0, "band_gap_with_spin_orbit_eV": null}, "structure": {"cell": {"a": 10.121, "b": 5.833, "c": 6.351, "beta": 104.7}, "sites": [["Sr", "4i", 0.3609, 0, 0.1714], ["Pd", "4i", 0.1169, 0, 0.6751], ["Pd", "8j", 0.1407, 0.2615, 0.3218], ["Sn", "2a", 0, 0, 0]], "relaxed_in": "r²SCAN", "starting_structure": "a calculated one from the Alexandria database"}, "ground_state": {"method": "r²SCAN", "program": "dft", "energy_above_hull_meV_per_atom": 35, "band_gap_eV": 0.0, "band_gap_with_spin_orbit_eV": 0.0, "magnetic_order": "none"}, "notes_on_the_results": {"notes": ["HSE06 with spin–orbit coupling wasn't run, since so plain a metal would have no gap with it either."]}, "run_times": {"this_property": ["HSE06 single point with band energies (9 atoms, 98 k-points, bands at 7 k-points): 29 s on 16 vCPUs (AMD EPYC)."]}}